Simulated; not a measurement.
{"material": "amorphous Hf₀.₇Tb₀.₃O₁.₈₅ on GaN", "family": "amorphous insulators on GaN and silicon carbide", "design": {"channel": "GaN", "host": "Hf", "guest": "Tb", "share": 0.3, "nitrogen": 0}, "what": "one periodic stack of amorphous Hf₀.₇Tb₀.₃O₁.₈₅ and GaN(0001), with two interfaces", "formula": "Ga120Hf28Tb12H18N120O83", "method": "Quenched from the melt with the learned potential PET-MAD, and partly relaxed in r²SCAN (our DFT code) with the channel's inner planes held. The barriers use this stack's line-up, HSE06 edges for the channel, and dielectric-dependent PBE0 edges for the vibrating glass. The channel is two mirrored halves, whose backs are capped with hydrogen and face each other across a gap.", "check_against_measurements": {"summary": "Barriers for holes were compared with 18 photoemission values from three groups, mostly of simple oxides on GaN. A change of insulator within one group's values was 0.63 eV off, against 1.03 eV for predicting no change, but among the metal oxides alone it was hardly better than predicting no change. Barriers for electrons failed the same check (1.6 eV off, no better than no change), and oxynitrides, the interface's own dipole and the other properties are unchecked.", "properties": {"barrier for holes": {"bar": "missed, with an error in a change of 0.63 eV, where 0.5 was allowed and predicting no change gives 1.03", "least_change_taken_as_resolved": "0.65 eV"}}, "failed": {"barrier for electrons": "an error in a change of 1.63 eV, against a bar of 0.50 and 1.60 for predicting no change"}}, "known_limit": "Against 12 measured cases on GaN and SiC, ten of this method's conduction edges were within about 0.8 eV, as often high as low. MgO's was about 3 eV too low, and that of an oxide of Al and Ti 1.5 eV too high. So a change in the barrier for electrons between insulators was no better than predicting none. Where our DFT code holds a lanthanide's 4f shell in the core, it uses pslibrary's PAW files with an added f projector. That projector was set by agreement with VASP, so a repeat in VASP isn't wholly independent.", "caveats": ["The learned potential treated Tb as Y. DFT has Tb with its 4f shell in the core, so the edges leave out any 4f levels.", "By our own rule, a cell is partly crystallised if its cations' strongest Bragg peak is over half a perfect crystal's. Glassy ones have 0.15 to 0.4 of it, and some lie between.", "The hybrid's gaps of these glasses can miss those of real films by about 2 eV either way. Silica's is 9.9 eV against a measured 8.9 (Afanas'ev and Stesmans, 2000), and MgO's barriers on GaN are 2.3 eV for holes and 0.1 for electrons, against a measured 1.2 and 2.8 (Supardan and colleagues, 2019)."], "against_photoemission": "This very pair wasn't compared. In the check's HfO₂ on GaN, the barrier for holes is 0.31 eV above the median of 2 series of measurements (whose values span 1.3 eV). This design may miss by another amount.", "quench_ps": 13.8, "partly_crystallised": false, "strongest_bragg_peak_of_the_cations": 0.404, "barriers_ev": {"electrons": 1.735, "holes": 1.163}, "r2scan_gap_at_one_k_point_ev": 2.413, "largest_force_left_ev_angstrom": 0.064, "structure_from_learned_potential": {"lattice_angstrom": [[9.567, 5.524, 0.0], [-9.567, 5.524, 0.0], [0.0, 0.0, 46.279]], "sites_fractional": [["Ga", 0.9906, 0.4996, 0.605], ["Ga", 0.1588, 0.8292, 0.606], ["Ga", 0.9928, 0.9954, 0.6097], ["Ga", 0.1523, 0.3221, 0.608], ["Ga", 0.321, 0.6622, 0.606], ["Ga", 0.3241, 0.1608, 0.6074], ["Ga", 0.4973, 0.4996, 0.6048], ["Ga", 0.659, 0.8335, 0.6055], ["Ga", 0.4882, 0.9927, 0.6018], ["Ga", 0.6568, 0.3251, 0.6056], ["Ga", 0.826, 0.6619, 0.6066], ["Ga", 0.8324, 0.1682, 0.6064], ["N", 0.1575, 0.6642, 0.5913], ["N", 0.3225, 0.997, 0.5912], ["N", 0.1586, 0.1618, 0.5935], ["N", 0.3218, 0.492, 0.5938], ["N", 0.4895, 0.8248, 0.5913], ["N", 0.4907, 0.3273, 0.5929], ["N", 0.6638, 0.6686, 0.5918], ["N", 0.8303, 1.0, 0.5932], ["N", 0.662, 0.1607, 0.5921], ["N", 0.8225, 0.4947, 0.5916], ["N", 0.9924, 0.8303, 0.5936], ["N", 0.9957, 0.3341, 0.5928], ["Ga", 0.1659, 0.6668, 0.5497], ["Ga", 0.331, 0.9999, 0.5495], ["Ga", 0.1655, 0.1659, 0.551], ["Ga", 0.3312, 0.4985, 0.5508], ["Ga", 0.4989, 0.8313, 0.5495], ["Ga", 0.4985, 0.332, 0.5504], ["Ga", 0.667, 0.6672, 0.55], ["Ga", 0.8339, 0.0002, 0.5508], ["Ga", 0.6672, 0.1666, 0.5498], ["Ga", 0.832, 0.4998, 0.5499], ["Ga", 0.9989, 0.8334, 0.5509], ["Ga", 0.0002, 0.3336, 0.5502], ["N", 0.0, 0.5, 0.5363], ["N", 0.1667, 0.8333, 0.5363], ["N", 0.0, 0.0, 0.5363], ["N", 0.1667, 0.3333, 0.5363], ["N", 0.3333, 0.6667, 0.5363], ["N", 0.3333, 0.1667, 0.5363], ["N", 0.5, 0.5, 0.5363], ["N", 0.6667, 0.8333, 0.5363], ["N", 0.5, 0.0, 0.5363], ["N", 0.6667, 0.3333, 0.5363], ["N", 0.8333, 0.6667, 0.5363], ["N", 0.8333, 0.1667, 0.5363], ["Ga", 0.0, 0.5, 0.494], ["Ga", 0.1667, 0.8333, 0.494], ["Ga", 0.0, 0.0, 0.494], ["Ga", 0.1667, 0.3333, 0.494], ["Ga", 0.3333, 0.6667, 0.494], ["Ga", 0.3333, 0.1667, 0.494], ["Ga", 0.5, 0.5, 0.494], ["Ga", 0.6667, 0.8333, 0.494], ["Ga", 0.5, 0.0, 0.494], ["Ga", 0.6667, 0.3333, 0.494], ["Ga", 0.8333, 0.6667, 0.494], ["Ga", 0.8333, 0.1667, 0.494], ["N", 0.1667, 0.6667, 0.4802], ["N", 0.3333, 1.0, 0.4802], ["N", 0.1667, 0.1667, 0.4802], ["N", 0.3333, 0.5, 0.4802], ["N", 0.5, 0.8333, 0.4802], ["N", 0.5, 0.3333, 0.4802], ["N", 0.6667, 0.6667, 0.4802], ["N", 0.8333, 1.0, 0.4802], ["N", 0.6667, 0.1667, 0.4802], ["N", 0.8333, 0.5, 0.4802], ["N", 0.0, 0.8333, 0.4802], ["N", 1.0, 0.3333, 0.4802], ["Ga", 0.1667, 0.6667, 0.4379], ["Ga", 0.3333, 1.0, 0.4379], ["Ga", 0.1667, 0.1667, 0.4379], ["Ga", 0.3333, 0.5, 0.4379], ["Ga", 0.5, 0.8333, 0.4379], ["Ga", 0.5, 0.3333, 0.4379], ["Ga", 0.6667, 0.6667, 0.4379], ["Ga", 0.8333, 1.0, 0.4379], ["Ga", 0.6667, 0.1667, 0.4379], ["Ga", 0.8333, 0.5, 0.4379], ["Ga", 0.0, 0.8333, 0.4379], ["Ga", 1.0, 0.3333, 0.4379], ["N", 0.0, 0.5, 0.4241], ["N", 0.1667, 0.8333, 0.4241], ["N", 0.0, 0.0, 0.4241], ["N", 0.1667, 0.3333, 0.4241], ["N", 0.3333, 0.6667, 0.4241], ["N", 0.3333, 0.1667, 0.4241], ["N", 0.5, 0.5, 0.4241], ["N", 0.6667, 0.8333, 0.4241], ["N", 0.5, 0.0, 0.4241], ["N", 0.6667, 0.3333, 0.4241], ["N", 0.8333, 0.6667, 0.4241], ["N", 0.8333, 0.1667, 0.4241], ["Ga", 0.0, 0.5, 0.3818], ["Ga", 0.1667, 0.8333, 0.3818], ["Ga", 0.0, 0.0, 0.3818], ["Ga", 0.1667, 0.3333, 0.3818], ["Ga", 0.3333, 0.6667, 0.3818], ["Ga", 0.3333, 0.1667, 0.3818], ["Ga", 0.5, 0.5, 0.3818], ["Ga", 0.6667, 0.8333, 0.3818], ["Ga", 0.5, 0.0, 0.3818], ["Ga", 0.6667, 0.3333, 0.3818], ["Ga", 0.8333, 0.6667, 0.3818], ["Ga", 0.8333, 0.1667, 0.3818], ["N", 0.1667, 0.6667, 0.368], ["N", 0.3333, 1.0, 0.368], ["N", 0.1667, 0.1667, 0.368], ["N", 0.3333, 0.5, 0.368], ["N", 0.5, 0.8333, 0.368], ["N", 0.5, 0.3333, 0.368], ["N", 0.6667, 0.6667, 0.368], ["N", 0.8333, 1.0, 0.368], ["N", 0.6667, 0.1667, 0.368], ["N", 0.8333, 0.5, 0.368], ["N", 0.0, 0.8333, 0.368], ["N", 1.0, 0.3333, 0.368], ["H", 0.3333, 1.0, 0.3459], ["H", 0.1667, 0.1667, 0.3459], ["H", 0.3333, 0.5, 0.3459], ["H", 0.5, 0.8333, 0.3459], ["H", 0.6667, 0.6667, 0.3459], ["H", 0.6667, 0.1667, 0.3459], ["H", 0.8333, 0.5, 0.3459], ["H", 0.0, 0.8333, 0.3459], ["H", 1.0, 0.3333, 0.3459], ["Ga", 0.9999, 0.5016, 0.9992], ["Ga", 0.1624, 0.8322, 0.0007], ["Ga", 0.0002, 0.0012, 0.0016], ["Ga", 0.1688, 0.3309, 0.9981], ["Ga", 0.3366, 0.6715, 0.9983], ["Ga", 0.3386, 0.1716, 0.0019], ["Ga", 0.5023, 0.5081, 0.9992], ["Ga", 0.6701, 0.8387, 0.9998], ["Ga", 0.4993, 0.0016, 0.0009], ["Ga", 0.6688, 0.3324, 0.0007], ["Ga", 0.8327, 0.6684, 0.9995], ["Ga", 0.8373, 0.1709, 0.0018], ["N", 0.1676, 0.6663, 0.0132], ["N", 0.33, 0.0002, 0.0144], ["N", 0.1682, 0.1685, 0.0143], ["N", 0.3321, 0.5015, 0.0123], ["N", 0.5014, 0.8342, 0.0136], ["N", 0.506, 0.3414, 0.0138], ["N", 0.6686, 0.6715, 0.0136], ["N", 0.8347, 0.0033, 0.0147], ["N", 0.6677, 0.1665, 0.0144], ["N", 0.8348, 0.5012, 0.0136], ["N", 0.9983, 0.834, 0.0143], ["N", 0.0061, 0.3386, 0.0133], ["Ga", 0.1671, 0.6662, 0.0557], ["Ga", 0.3326, 0.9998, 0.0564], ["Ga", 0.1668, 0.1674, 0.0563], ["Ga", 0.333, 0.5002, 0.0552], ["Ga", 0.5001, 0.8329, 0.0559], ["Ga", 0.5013, 0.3351, 0.0561], ["Ga", 0.6671, 0.6673, 0.0558], ["Ga", 0.8332, 1.0, 0.0565], ["Ga", 0.6666, 0.1665, 0.0565], ["Ga", 0.8339, 0.5004, 0.0559], ["Ga", 0.9998, 0.8332, 0.0563], ["Ga", 0.0018, 0.3347, 0.0558], ["N", 0.0, 0.5, 0.0699], ["N", 0.1667, 0.8333, 0.0699], ["N", 0.0, 0.0, 0.0699], ["N", 0.1667, 0.3333, 0.0699], ["N", 0.3333, 0.6667, 0.0699], ["N", 0.3333, 0.1667, 0.0699], ["N", 0.5, 0.5, 0.0699], ["N", 0.6667, 0.8333, 0.0699], ["N", 0.5, 0.0, 0.0699], ["N", 0.6667, 0.3333, 0.0699], ["N", 0.8333, 0.6667, 0.0699], ["N", 0.8333, 0.1667, 0.0699], ["Ga", 0.0, 0.5, 0.1122], ["Ga", 0.1667, 0.8333, 0.1122], ["Ga", 0.0, 0.0, 0.1122], ["Ga", 0.1667, 0.3333, 0.1122], ["Ga", 0.3333, 0.6667, 0.1122], ["Ga", 0.3333, 0.1667, 0.1122], ["Ga", 0.5, 0.5, 0.1122], ["Ga", 0.6667, 0.8333, 0.1122], ["Ga", 0.5, 0.0, 0.1122], ["Ga", 0.6667, 0.3333, 0.1122], ["Ga", 0.8333, 0.6667, 0.1122], ["Ga", 0.8333, 0.1667, 0.1122], ["N", 0.1667, 0.6667, 0.1261], ["N", 0.3333, 1.0, 0.1261], ["N", 0.1667, 0.1667, 0.1261], ["N", 0.3333, 0.5, 0.1261], ["N", 0.5, 0.8333, 0.1261], ["N", 0.5, 0.3333, 0.1261], ["N", 0.6667, 0.6667, 0.1261], ["N", 0.8333, 1.0, 0.1261], ["N", 0.6667, 0.1667, 0.1261], ["N", 0.8333, 0.5, 0.1261], ["N", 0.0, 0.8333, 0.1261], ["N", 1.0, 0.3333, 0.1261], ["Ga", 0.1667, 0.6667, 0.1684], ["Ga", 0.3333, 1.0, 0.1684], ["Ga", 0.1667, 0.1667, 0.1684], ["Ga", 0.3333, 0.5, 0.1684], ["Ga", 0.5, 0.8333, 0.1684], ["Ga", 0.5, 0.3333, 0.1684], ["Ga", 0.6667, 0.6667, 0.1684], ["Ga", 0.8333, 1.0, 0.1684], ["Ga", 0.6667, 0.1667, 0.1684], ["Ga", 0.8333, 0.5, 0.1684], ["Ga", 0.0, 0.8333, 0.1684], ["Ga", 1.0, 0.3333, 0.1684], ["N", 0.0, 0.5, 0.1822], ["N", 0.1667, 0.8333, 0.1822], ["N", 0.0, 0.0, 0.1822], ["N", 0.1667, 0.3333, 0.1822], ["N", 0.3333, 0.6667, 0.1822], ["N", 0.3333, 0.1667, 0.1822], ["N", 0.5, 0.5, 0.1822], ["N", 0.6667, 0.8333, 0.1822], ["N", 0.5, 0.0, 0.1822], ["N", 0.6667, 0.3333, 0.1822], ["N", 0.8333, 0.6667, 0.1822], ["N", 0.8333, 0.1667, 0.1822], ["Ga", 0.0, 0.5, 0.2245], ["Ga", 0.1667, 0.8333, 0.2245], ["Ga", 0.0, 0.0, 0.2245], ["Ga", 0.1667, 0.3333, 0.2245], ["Ga", 0.3333, 0.6667, 0.2245], ["Ga", 0.3333, 0.1667, 0.2245], ["Ga", 0.5, 0.5, 0.2245], ["Ga", 0.6667, 0.8333, 0.2245], ["Ga", 0.5, 0.0, 0.2245], ["Ga", 0.6667, 0.3333, 0.2245], ["Ga", 0.8333, 0.6667, 0.2245], ["Ga", 0.8333, 0.1667, 0.2245], ["N", 0.1667, 0.6667, 0.2383], ["N", 0.3333, 1.0, 0.2383], ["N", 0.1667, 0.1667, 0.2383], ["N", 0.3333, 0.5, 0.2383], ["N", 0.5, 0.8333, 0.2383], ["N", 0.5, 0.3333, 0.2383], ["N", 0.6667, 0.6667, 0.2383], ["N", 0.8333, 1.0, 0.2383], ["N", 0.6667, 0.1667, 0.2383], ["N", 0.8333, 0.5, 0.2383], ["N", 0.0, 0.8333, 0.2383], ["N", 1.0, 0.3333, 0.2383], ["H", 0.3333, 1.0, 0.2604], ["H", 0.1667, 0.1667, 0.2604], ["H", 0.3333, 0.5, 0.2604], ["H", 0.5, 0.8333, 0.2604], ["H", 0.6667, 0.6667, 0.2604], ["H", 0.6667, 0.1667, 0.2604], ["H", 0.8333, 0.5, 0.2604], ["H", 0.0, 0.8333, 0.2604], ["H", 1.0, 0.3333, 0.2604], ["O", 0.6516, 0.8541, 0.6451], ["O", 0.0027, 0.0037, 0.6491], ["O", 0.1785, 0.3122, 0.8653], ["O", 0.478, 0.6901, 0.7931], ["O", 0.1731, 0.3162, 0.9567], ["O", 0.2492, 0.7652, 0.8141], ["Hf", 0.9601, 0.2828, 0.6834], ["O", 0.0088, 0.0785, 0.909], ["O", 0.3373, 0.2646, 0.9073], ["O", 0.8249, 0.1289, 0.8573], ["Hf", 0.8293, 0.1223, 0.8101], ["O", 0.7372, 0.7356, 0.8596], ["Hf", 0.6244, 0.7679, 0.8275], ["O", 0.1269, 0.2934, 0.6504], ["O", 0.1375, 0.4664, 0.7624], ["Hf", 0.8165, 0.995, 0.7351], ["Hf", 0.3279, 0.9805, 0.6693], ["O", 0.2747, 0.635, 0.6449], ["Hf", 0.0211, 0.3376, 0.8626], ["Hf", 0.9085, 0.8172, 0.7957], ["Hf", 0.7559, 0.5816, 0.8781], ["O", 0.5071, 0.5278, 0.6434], ["O", 0.5449, 0.1195, 0.8733], ["O", 0.8075, 0.64, 0.6465], ["O", 0.9923, 0.3216, 0.8186], ["O", 0.8679, 0.3864, 0.6937], ["O", 0.2838, 0.8016, 0.6962], ["O", 0.7065, 0.6625, 0.8032], ["O", 0.9089, 0.5544, 0.7856], ["Hf", 0.1278, 0.6445, 0.6715], ["O", 0.5729, 0.5259, 0.899], ["O", 0.9863, 0.4912, 0.9571], ["O", 0.8441, 0.1875, 0.6471], ["O", 0.138, 0.7962, 0.9609], ["O", 0.9703, 0.5107, 0.6448], ["O", 0.3418, 0.5634, 0.8977], ["Tb", 0.5398, 0.7062, 0.9272], ["O", 0.4066, 0.0658, 0.8183], ["Hf", 0.1959, 0.9026, 0.8295], ["Hf", 0.5932, 0.1113, 0.7322], ["O", 0.0015, 0.0169, 0.9616], ["O", 0.0117, 0.8005, 0.757], ["O", 0.2661, 0.7641, 0.7538], ["Hf", 0.7796, 0.4645, 0.6687], ["O", 0.7706, 0.1156, 0.7052], ["Tb", 0.818, 0.6876, 0.7314], ["O", 0.1362, 0.547, 0.8535], ["O", 0.5121, 0.5344, 0.9591], ["O", 0.2609, 0.0055, 0.9206], ["Hf", 0.2984, 0.7123, 0.8742], ["Hf", 0.3375, 0.0921, 0.8818], ["O", 0.7305, 0.1223, 0.9154], ["Hf", 0.3834, 0.4207, 0.8717], ["Tb", 0.3204, 0.4807, 0.6656], ["Hf", 0.1615, 0.8327, 0.7293], ["O", 0.9287, 0.7447, 0.8977], ["O", 0.8595, 0.1884, 0.9618], ["Hf", 0.5897, 0.2483, 0.8377], ["O", 0.7392, 0.4348, 0.8513], ["Hf", 0.4701, 0.4197, 0.7215], ["O", 0.1665, 0.0322, 0.8595], ["O", 0.4325, 0.0531, 0.7599], ["Hf", 0.4863, 0.507, 0.7912], ["Tb", 0.6674, 0.6977, 0.6703], ["O", 0.7081, 0.3053, 0.7429], ["Hf", 0.8191, 0.3146, 0.9339], ["Tb", 0.1528, 0.284, 0.761], ["Tb", 0.0889, 0.5471, 0.8012], ["Tb", 0.2989, 0.6114, 0.7319], ["Hf", 0.3491, 0.1609, 0.7849], ["O", 0.5063, 0.0783, 0.6939], ["O", 0.4732, 0.5394, 0.8367], ["O", 0.6286, 0.5046, 0.7562], ["O", 0.2969, 0.1248, 0.6477], ["O", 0.3506, 0.2389, 0.7452], ["O", 0.3505, 0.2056, 0.9629], ["O", 0.0088, 0.6845, 0.7044], ["O", 0.2967, 0.3129, 0.7963], ["O", 0.1567, 0.0004, 0.7947], ["O", 0.7913, 0.8426, 0.7057], ["Hf", 0.7242, 0.4006, 0.7788], ["O", 0.4407, 0.2789, 0.8578], ["O", 0.6889, 0.8618, 0.9597], ["O", 0.3206, 0.3111, 0.6917], ["O", 0.1676, 0.8175, 0.6463], ["O", 0.3801, 0.4849, 0.7516], ["O", 0.1489, 0.488, 0.6943], ["O", 0.8628, 0.9461, 0.8205], ["O", 0.6705, 0.3157, 0.9604], ["O", 0.1938, 0.9951, 0.7006], ["O", 0.7969, 0.4758, 0.9139], ["O", 0.2862, 0.887, 0.8681], ["Tb", 0.6497, 0.031, 0.6651], ["O", 0.1705, 0.6821, 0.9116], ["Hf", 0.3211, 0.8658, 0.9373], ["O", 0.5039, 0.8014, 0.8582], ["Hf", 0.9712, 0.6618, 0.9331], ["O", 0.6341, 0.9561, 0.8138], ["O", 0.8415, 0.6661, 0.9602], ["O", 0.4664, 0.9901, 0.9626], ["O", 0.4641, 0.9796, 0.641], ["O", 0.027, 0.1658, 0.7089], ["Hf", 0.6333, 0.9948, 0.8813], ["Hf", 0.18, 0.1463, 0.9376], ["Hf", 0.1447, 0.1261, 0.6772], ["O", 0.4568, 0.8563, 0.9081], ["O", 0.7271, 0.8933, 0.9024], ["O", 0.6242, 0.9603, 0.7487], ["O", 0.7172, 0.238, 0.8048], ["O", 0.5413, 0.3385, 0.8014], ["O", 0.9841, 0.3654, 0.9051], ["Hf", 0.8398, 0.0244, 0.9363], ["O", 0.4669, 0.5951, 0.7015], ["O", 0.9897, 0.7813, 0.8319], ["Tb", 0.4428, 0.8839, 0.7877], ["O", 0.9191, 0.1323, 0.7697], ["Tb", 0.9381, 0.928, 0.8704], ["Tb", 0.1742, 0.4926, 0.9325], ["Tb", 0.5337, 0.3779, 0.9374], ["O", 0.3403, 0.6831, 0.9573], ["O", 0.653, 0.3104, 0.6451], ["O", 0.6696, 0.5142, 0.6981], ["O", 0.8102, 0.8474, 0.7609]]}, "structure_after_r2scan": {"lattice_angstrom": [[9.567, 5.524, 0.0], [-9.567, 5.524, 0.0], [0.0, 0.0, 46.279]], "sites_fractional": [["Ga", 0.9941, 0.5007, 0.6051], ["Ga", 0.1625, 0.8304, 0.6064], ["Ga", 0.9961, 0.9966, 0.6098], ["Ga", 0.1555, 0.3231, 0.6082], ["Ga", 0.3244, 0.6636, 0.6061], ["Ga", 0.3271, 0.1615, 0.6076], ["Ga", 0.5011, 0.5003, 0.6048], ["Ga", 0.6619, 0.8339, 0.6052], ["Ga", 0.4922, 0.9945, 0.6022], ["Ga", 0.6598, 0.3261, 0.6057], ["Ga", 0.8299, 0.6629, 0.6065], ["Ga", 0.8351, 0.1692, 0.6066], ["N", 0.1607, 0.6653, 0.5915], ["N", 0.3259, 0.9978, 0.5915], ["N", 0.1617, 0.1628, 0.5936], ["N", 0.3253, 0.4933, 0.5939], ["N", 0.4924, 0.8263, 0.5913], ["N", 0.4936, 0.3278, 0.5928], ["N", 0.6673, 0.6693, 0.5918], ["N", 0.8334, 0.0013, 0.5933], ["N", 0.6653, 0.1621, 0.5921], ["N", 0.8257, 0.4953, 0.5917], ["N", 0.9963, 0.8317, 0.5937], ["N", 0.9986, 0.3348, 0.5929], ["Ga", 0.1661, 0.667, 0.5499], ["Ga", 0.3313, 0.9999, 0.5497], ["Ga", 0.1659, 0.166, 0.5511], ["Ga", 0.3314, 0.4986, 0.551], ["Ga", 0.499, 0.8316, 0.5496], ["Ga", 0.4987, 0.332, 0.5504], ["Ga", 0.6675, 0.6674, 0.55], ["Ga", 0.8344, 0.0005, 0.5509], ["Ga", 0.6676, 0.1668, 0.5499], ["Ga", 0.8323, 0.4998, 0.55], ["Ga", 0.9995, 0.8337, 0.5511], ["Ga", 0.0004, 0.3337, 0.5504], ["N", 0.0, 0.5, 0.5363], ["N", 0.1667, 0.8333, 0.5363], ["N", 0.0, 0.0, 0.5363], ["N", 0.1667, 0.3333, 0.5363], ["N", 0.3333, 0.6667, 0.5363], ["N", 0.3333, 0.1667, 0.5363], ["N", 0.5, 0.5, 0.5363], ["N", 0.6667, 0.8333, 0.5363], ["N", 0.5, 0.0, 0.5363], ["N", 0.6667, 0.3333, 0.5363], ["N", 0.8333, 0.6667, 0.5363], ["N", 0.8333, 0.1667, 0.5363], ["Ga", 0.0, 0.5, 0.494], ["Ga", 0.1667, 0.8333, 0.494], ["Ga", 0.0, 0.0, 0.494], ["Ga", 0.1667, 0.3333, 0.494], ["Ga", 0.3333, 0.6667, 0.494], ["Ga", 0.3333, 0.1667, 0.494], ["Ga", 0.5, 0.5, 0.494], ["Ga", 0.6667, 0.8333, 0.494], ["Ga", 0.5, 0.0, 0.494], ["Ga", 0.6667, 0.3333, 0.494], ["Ga", 0.8333, 0.6667, 0.494], ["Ga", 0.8333, 0.1667, 0.494], ["N", 0.1667, 0.6667, 0.4802], ["N", 0.3333, 1.0, 0.4802], ["N", 0.1667, 0.1667, 0.4802], ["N", 0.3333, 0.5, 0.4802], ["N", 0.5, 0.8333, 0.4802], ["N", 0.5, 0.3333, 0.4802], ["N", 0.6667, 0.6667, 0.4802], ["N", 0.8333, 1.0, 0.4802], ["N", 0.6667, 0.1667, 0.4802], ["N", 0.8333, 0.5, 0.4802], ["N", 0.0, 0.8333, 0.4802], ["N", 1.0, 0.3333, 0.4802], ["Ga", 0.1667, 0.6667, 0.4379], ["Ga", 0.3333, 1.0, 0.4379], ["Ga", 0.1667, 0.1667, 0.4379], ["Ga", 0.3333, 0.5, 0.4379], ["Ga", 0.5, 0.8333, 0.4379], ["Ga", 0.5, 0.3333, 0.4379], ["Ga", 0.6667, 0.6667, 0.4379], ["Ga", 0.8333, 1.0, 0.4379], ["Ga", 0.6667, 0.1667, 0.4379], ["Ga", 0.8333, 0.5, 0.4379], ["Ga", 0.0, 0.8333, 0.4379], ["Ga", 1.0, 0.3333, 0.4379], ["N", 0.0, 0.5, 0.4241], ["N", 0.1667, 0.8333, 0.4241], ["N", 0.0, 0.0, 0.4241], ["N", 0.1667, 0.3333, 0.4241], ["N", 0.3333, 0.6667, 0.4241], ["N", 0.3333, 0.1667, 0.4241], ["N", 0.5, 0.5, 0.4241], ["N", 0.6667, 0.8333, 0.4241], ["N", 0.5, 0.0, 0.4241], ["N", 0.6667, 0.3333, 0.4241], ["N", 0.8333, 0.6667, 0.4241], ["N", 0.8333, 0.1667, 0.4241], ["Ga", 0.0, 0.5, 0.3818], ["Ga", 0.1667, 0.8333, 0.3818], ["Ga", 0.0, 0.0, 0.3818], ["Ga", 0.1667, 0.3333, 0.3818], ["Ga", 0.3333, 0.6667, 0.3818], ["Ga", 0.3333, 0.1667, 0.3818], ["Ga", 0.5, 0.5, 0.3818], ["Ga", 0.6667, 0.8333, 0.3818], ["Ga", 0.5, 0.0, 0.3818], ["Ga", 0.6667, 0.3333, 0.3818], ["Ga", 0.8333, 0.6667, 0.3818], ["Ga", 0.8333, 0.1667, 0.3818], ["N", 0.1667, 0.6667, 0.368], ["N", 0.3333, 1.0, 0.368], ["N", 0.1667, 0.1667, 0.368], ["N", 0.3333, 0.5, 0.368], ["N", 0.5, 0.8333, 0.368], ["N", 0.5, 0.3333, 0.368], ["N", 0.6667, 0.6667, 0.368], ["N", 0.8333, 1.0, 0.368], ["N", 0.6667, 0.1667, 0.368], ["N", 0.8333, 0.5, 0.368], ["N", 0.0, 0.8333, 0.368], ["N", 1.0, 0.3333, 0.368], ["H", 0.3333, 1.0, 0.3459], ["H", 0.1667, 0.1667, 0.3459], ["H", 0.3333, 0.5, 0.3459], ["H", 0.5, 0.8333, 0.3459], ["H", 0.6667, 0.6667, 0.3459], ["H", 0.6667, 0.1667, 0.3459], ["H", 0.8333, 0.5, 0.3459], ["H", 0.0, 0.8333, 0.3459], ["H", 1.0, 0.3333, 0.3459], ["Ga", 0.0034, 0.5021, 0.9991], ["Ga", 0.1658, 0.8329, 0.0005], ["Ga", 0.0038, 0.0018, 0.0015], ["Ga", 0.1717, 0.3311, 0.9981], ["Ga", 0.3399, 0.6724, 0.9982], ["Ga", 0.3419, 0.1726, 0.0018], ["Ga", 0.5052, 0.5088, 0.9991], ["Ga", 0.6737, 0.8397, 0.9997], ["Ga", 0.5024, 0.002, 0.0008], ["Ga", 0.6725, 0.3328, 0.0007], ["Ga", 0.836, 0.6686, 0.9993], ["Ga", 0.8404, 0.1712, 0.0017], ["N", 0.1708, 0.6673, 0.0132], ["N", 0.3331, 0.0008, 0.0143], ["N", 0.1716, 0.1692, 0.0144], ["N", 0.3351, 0.5022, 0.0124], ["N", 0.5048, 0.8349, 0.0137], ["N", 0.5097, 0.3425, 0.0138], ["N", 0.6721, 0.6723, 0.0136], ["N", 0.8383, 0.0041, 0.0146], ["N", 0.6708, 0.1668, 0.0145], ["N", 0.8383, 0.5018, 0.0136], ["N", 0.0014, 0.8343, 0.0142], ["N", 0.009, 0.3391, 0.0134], ["Ga", 0.1674, 0.6663, 0.0556], ["Ga", 0.3328, 0.9998, 0.0562], ["Ga", 0.1671, 0.1675, 0.0562], ["Ga", 0.3332, 0.5002, 0.0551], ["Ga", 0.5005, 0.833, 0.0558], ["Ga", 0.5018, 0.3354, 0.056], ["Ga", 0.6675, 0.6675, 0.0557], ["Ga", 0.8335, 0.0001, 0.0564], ["Ga", 0.6669, 0.1665, 0.0564], ["Ga", 0.8343, 0.5005, 0.0558], ["Ga", 1.0, 0.8332, 0.0561], ["Ga", 0.0022, 0.3349, 0.0557], ["N", 0.0, 0.5, 0.0699], ["N", 0.1667, 0.8333, 0.0699], ["N", 0.0, 0.0, 0.0699], ["N", 0.1667, 0.3333, 0.0699], ["N", 0.3333, 0.6667, 0.0699], ["N", 0.3333, 0.1667, 0.0699], ["N", 0.5, 0.5, 0.0699], ["N", 0.6667, 0.8333, 0.0699], ["N", 0.5, 0.0, 0.0699], ["N", 0.6667, 0.3333, 0.0699], ["N", 0.8333, 0.6667, 0.0699], ["N", 0.8333, 0.1667, 0.0699], ["Ga", 0.0, 0.5, 0.1122], ["Ga", 0.1667, 0.8333, 0.1122], ["Ga", 0.0, 0.0, 0.1122], ["Ga", 0.1667, 0.3333, 0.1122], ["Ga", 0.3333, 0.6667, 0.1122], ["Ga", 0.3333, 0.1667, 0.1122], ["Ga", 0.5, 0.5, 0.1122], ["Ga", 0.6667, 0.8333, 0.1122], ["Ga", 0.5, 0.0, 0.1122], ["Ga", 0.6667, 0.3333, 0.1122], ["Ga", 0.8333, 0.6667, 0.1122], ["Ga", 0.8333, 0.1667, 0.1122], ["N", 0.1667, 0.6667, 0.1261], ["N", 0.3333, 1.0, 0.1261], ["N", 0.1667, 0.1667, 0.1261], ["N", 0.3333, 0.5, 0.1261], ["N", 0.5, 0.8333, 0.1261], ["N", 0.5, 0.3333, 0.1261], ["N", 0.6667, 0.6667, 0.1261], ["N", 0.8333, 1.0, 0.1261], ["N", 0.6667, 0.1667, 0.1261], ["N", 0.8333, 0.5, 0.1261], ["N", 0.0, 0.8333, 0.1261], ["N", 1.0, 0.3333, 0.1261], ["Ga", 0.1667, 0.6667, 0.1684], ["Ga", 0.3333, 1.0, 0.1684], ["Ga", 0.1667, 0.1667, 0.1684], ["Ga", 0.3333, 0.5, 0.1684], ["Ga", 0.5, 0.8333, 0.1684], ["Ga", 0.5, 0.3333, 0.1684], ["Ga", 0.6667, 0.6667, 0.1684], ["Ga", 0.8333, 1.0, 0.1684], ["Ga", 0.6667, 0.1667, 0.1684], ["Ga", 0.8333, 0.5, 0.1684], ["Ga", 0.0, 0.8333, 0.1684], ["Ga", 1.0, 0.3333, 0.1684], ["N", 0.0, 0.5, 0.1822], ["N", 0.1667, 0.8333, 0.1822], ["N", 0.0, 0.0, 0.1822], ["N", 0.1667, 0.3333, 0.1822], ["N", 0.3333, 0.6667, 0.1822], ["N", 0.3333, 0.1667, 0.1822], ["N", 0.5, 0.5, 0.1822], ["N", 0.6667, 0.8333, 0.1822], ["N", 0.5, 0.0, 0.1822], ["N", 0.6667, 0.3333, 0.1822], ["N", 0.8333, 0.6667, 0.1822], ["N", 0.8333, 0.1667, 0.1822], ["Ga", 0.0, 0.5, 0.2245], ["Ga", 0.1667, 0.8333, 0.2245], ["Ga", 0.0, 0.0, 0.2245], ["Ga", 0.1667, 0.3333, 0.2245], ["Ga", 0.3333, 0.6667, 0.2245], ["Ga", 0.3333, 0.1667, 0.2245], ["Ga", 0.5, 0.5, 0.2245], ["Ga", 0.6667, 0.8333, 0.2245], ["Ga", 0.5, 0.0, 0.2245], ["Ga", 0.6667, 0.3333, 0.2245], ["Ga", 0.8333, 0.6667, 0.2245], ["Ga", 0.8333, 0.1667, 0.2245], ["N", 0.1667, 0.6667, 0.2383], ["N", 0.3333, 1.0, 0.2383], ["N", 0.1667, 0.1667, 0.2383], ["N", 0.3333, 0.5, 0.2383], ["N", 0.5, 0.8333, 0.2383], ["N", 0.5, 0.3333, 0.2383], ["N", 0.6667, 0.6667, 0.2383], ["N", 0.8333, 1.0, 0.2383], ["N", 0.6667, 0.1667, 0.2383], ["N", 0.8333, 0.5, 0.2383], ["N", 0.0, 0.8333, 0.2383], ["N", 1.0, 0.3333, 0.2383], ["H", 0.3333, 1.0, 0.2604], ["H", 0.1667, 0.1667, 0.2604], ["H", 0.3333, 0.5, 0.2604], ["H", 0.5, 0.8333, 0.2604], ["H", 0.6667, 0.6667, 0.2604], ["H", 0.6667, 0.1667, 0.2604], ["H", 0.8333, 0.5, 0.2604], ["H", 0.0, 0.8333, 0.2604], ["H", 1.0, 0.3333, 0.2604], ["O", 0.6548, 0.8511, 0.6447], ["O", 0.0087, 0.0055, 0.6492], ["O", 0.189, 0.3144, 0.8656], ["O", 0.488, 0.6924, 0.7931], ["O", 0.179, 0.3159, 0.9571], ["O", 0.261, 0.7669, 0.8164], ["Hf", 0.9689, 0.2862, 0.6835], ["O", 0.0177, 0.0827, 0.9092], ["O", 0.3455, 0.2684, 0.9075], ["O", 0.8364, 0.1289, 0.8577], ["Hf", 0.8409, 0.124, 0.8104], ["O", 0.7452, 0.7357, 0.8596], ["Hf", 0.6336, 0.7688, 0.8275], ["O", 0.133, 0.2959, 0.6503], ["O", 0.1512, 0.4705, 0.7629], ["Hf", 0.8255, 0.9969, 0.7357], ["Hf", 0.3375, 0.9846, 0.6697], ["O", 0.2841, 0.6405, 0.6451], ["Hf", 0.0306, 0.3374, 0.8629], ["Hf", 0.9195, 0.8184, 0.7961], ["Hf", 0.7666, 0.5843, 0.8783], ["O", 0.5156, 0.5261, 0.6434], ["O", 0.5552, 0.1222, 0.8733], ["O", 0.8175, 0.6422, 0.6464], ["O", 0.0032, 0.3224, 0.8189], ["O", 0.877, 0.3896, 0.6934], ["O", 0.2935, 0.8047, 0.6963], ["O", 0.7168, 0.6643, 0.8032], ["O", 0.9188, 0.5575, 0.7863], ["Hf", 0.1364, 0.6478, 0.6717], ["O", 0.5828, 0.5293, 0.899], ["O", 0.9948, 0.492, 0.9572], ["O", 0.8487, 0.1877, 0.6473], ["O", 0.1449, 0.7985, 0.9607], ["O", 0.9793, 0.5131, 0.645], ["O", 0.352, 0.5673, 0.8973], ["Tb", 0.5493, 0.7082, 0.9266], ["O", 0.4171, 0.0677, 0.8187], ["Hf", 0.2063, 0.9069, 0.8302], ["Hf", 0.6059, 0.1147, 0.7326], ["O", 0.0091, 0.0173, 0.9617], ["O", 0.023, 0.804, 0.7572], ["O", 0.2754, 0.7697, 0.7546], ["Hf", 0.7872, 0.466, 0.6684], ["O", 0.7822, 0.1208, 0.7058], ["Tb", 0.8275, 0.6891, 0.7318], ["O", 0.144, 0.5466, 0.8542], ["O", 0.5169, 0.5351, 0.9592], ["O", 0.2706, 0.0095, 0.921], ["Hf", 0.3072, 0.7155, 0.8735], ["Hf", 0.3487, 0.0965, 0.8822], ["O", 0.7386, 0.1232, 0.9154], ["Hf", 0.3941, 0.4243, 0.8716], ["Tb", 0.3295, 0.4841, 0.6657], ["Hf", 0.1708, 0.8357, 0.7295], ["O", 0.9376, 0.7467, 0.898], ["O", 0.8667, 0.1891, 0.962], ["Hf", 0.601, 0.2521, 0.838], ["O", 0.7512, 0.4373, 0.8516], ["Hf", 0.4798, 0.4213, 0.7215], ["O", 0.1787, 0.0368, 0.8597], ["O", 0.4485, 0.0606, 0.7607], ["Hf", 0.4969, 0.5092, 0.7909], ["Tb", 0.6774, 0.6994, 0.6704], ["O", 0.7255, 0.3075, 0.7437], ["Hf", 0.8275, 0.3154, 0.9338], ["Tb", 0.163, 0.2847, 0.7604], ["Tb", 0.1006, 0.5491, 0.802], ["Tb", 0.3102, 0.6164, 0.7322], ["Hf", 0.3608, 0.1637, 0.7853], ["O", 0.514, 0.0791, 0.6948], ["O", 0.482, 0.541, 0.8364], ["O", 0.6385, 0.5045, 0.7562], ["O", 0.3042, 0.128, 0.6479], ["O", 0.3634, 0.2413, 0.7455], ["O", 0.3575, 0.2072, 0.9631], ["O", 0.0187, 0.6871, 0.7047], ["O", 0.3081, 0.3157, 0.7961], ["O", 0.1681, 0.0033, 0.795], ["O", 0.8007, 0.8458, 0.7061], ["Hf", 0.7356, 0.4023, 0.7791], ["O", 0.452, 0.2828, 0.8582], ["O", 0.6968, 0.8642, 0.9599], ["O", 0.327, 0.3131, 0.6922], ["O", 0.1759, 0.8211, 0.6466], ["O", 0.3913, 0.487, 0.7514], ["O", 0.158, 0.4918, 0.6946], ["O", 0.8752, 0.949, 0.8206], ["O", 0.6799, 0.3175, 0.9607], ["O", 0.2017, 0.9981, 0.7007], ["O", 0.8046, 0.4759, 0.9138], ["O", 0.2969, 0.8917, 0.8688], ["Tb", 0.6571, 0.0276, 0.6661], ["O", 0.1781, 0.6837, 0.9115], ["Hf", 0.3284, 0.8666, 0.937], ["O", 0.5127, 0.8028, 0.8581], ["Hf", 0.9797, 0.6622, 0.933], ["O", 0.6459, 0.9591, 0.8147], ["O", 0.8474, 0.6633, 0.9602], ["O", 0.473, 0.99, 0.9626], ["O", 0.4741, 0.9862, 0.6413], ["O", 0.0377, 0.1697, 0.7092], ["Hf", 0.6424, 0.9965, 0.8812], ["Hf", 0.1881, 0.1471, 0.9374], ["Hf", 0.1518, 0.1273, 0.6775], ["O", 0.4661, 0.8583, 0.908], ["O", 0.7367, 0.8952, 0.9023], ["O", 0.6331, 0.9609, 0.7488], ["O", 0.7283, 0.2404, 0.8054], ["O", 0.5527, 0.3417, 0.8019], ["O", 0.992, 0.3653, 0.9052], ["Hf", 0.848, 0.026, 0.9362], ["O", 0.4794, 0.5991, 0.7013], ["O", 1.0, 0.7857, 0.8329], ["Tb", 0.453, 0.8891, 0.7888], ["O", 0.929, 0.1342, 0.7699], ["Tb", 0.9473, 0.9315, 0.8702], ["Tb", 0.1844, 0.4932, 0.932], ["Tb", 0.5433, 0.3805, 0.9373], ["O", 0.3459, 0.6852, 0.9575], ["O", 0.659, 0.3127, 0.6452], ["O", 0.6782, 0.5137, 0.6981], ["O", 0.8217, 0.8508, 0.7613]]}, "definitions": "The barrier for holes is the channel's valence edge less the insulator's, and that for electrons is the insulator's conduction edge less the channel's. By our own rule, the glass's valence edge passes over one filled level for every 20 anions, which in oxides usually puts it 0.2 to 0.7 eV under the highest, and with nitrogen can put it further. Its conduction edge passes over up to as many empty levels that are spread over fewer than ten atoms.", "run_times": ["r²SCAN and HSE06 on the channel's crystal in our DFT code (4 atoms): 11 s on 16 vCPUs (Intel Xeon).", "melt, quench and vibrations of the glass with PET-MAD, 6 runs (97 atoms): 1,595 to 2,672 s each on 4 vCPUs (AMD EPYC).", "r²SCAN relaxation of the glass in our DFT code, 6 runs (97 atoms): 107 to 1,004 s each on 16 vCPUs (AMD EPYC, Intel Xeon).", "levels of the glass in our DFT code, once with HSE06 and twice with dielectric-dependent PBE0, 6 runs (97 atoms): 552 to 1,578 s each on 16 vCPUs (AMD EPYC, Intel Xeon).", "melt and quench of the insulator on the channel with PET-MAD, 10 runs (291 atoms): 1,401 to 2,386 s each on 16 vCPUs (AMD EPYC).", "r²SCAN relaxation of the stack in our DFT code, 10 runs (381 atoms): 451 to 1,040 s each on 16 vCPUs (AMD EPYC, Intel Xeon)."]}